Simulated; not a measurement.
{"formula": "Rh2ZrSi", "space_group": "Cmcm", "property": "relaxed structure and formation energy", "method": {"name": "r²SCAN", "program": "dft", "known_error": "On alloys and other crystals with few anions or none in our tests, it missed measured formation enthalpies by 0.05 eV per atom and volumes by 1.5% on average. Its competing phases and elements may have used one too. Put on one zero, their energies agreed within 0.13 meV per atom in nine of ten, but about one magnetic run in fifty ended in another state."}, "notes": ["The hull is built from a list of measured and predicted phases of these elements, in the same method. Most of those were relaxed by a learned potential and then loosely by DFT, which in a few left the potential's cell as it was.", "In our tests the cohesive energies of 22 transition metals missed by 0.4 eV per atom on average, and a compound carries its elements' errors in proportion.", "The states at the Fermi level are averaged over about 0.1 eV.", "The formation energy is relative to fcc Rh, ω-Zr (lower in r²SCAN than its usual form) and diamond Si.", "Our list of phases has no other structure of this formula, so none was compared."], "values": {"formation_energy_eV_per_atom": -1.032, "energy_above_hull_meV_per_atom": 22, "cohesive_energy_eV_per_atom": 6.34, "band_gap_eV": 0.0, "states_at_fermi_level_per_eV_per_atom": 0.52, "unenhanced_sommerfeld_coefficient_mJ_per_K2_per_mol_of_atoms": 1.22, "density_g_per_cm3": 8.8, "volume_Å3_per_atom": 15.34, "magnetic_order": "none", "dimensions_of_bonding": 3, "is_polar": false, "nearest_neighbours_Å": {"Rh–Si": 2.43, "Zr–Si": 2.77}, "neighbours": {"Rh": "3 Si (2 at 2.43 and 1 at 2.46 Å), 4 Rh (1 at 2.79, 1 at 2.83 and 2 at 2.90 Å) and 5 Zr (2 at 2.87, 2 at 2.98 and 1 at 3.30 Å)", "Zr": "3 Si (1 at 2.77 and 2 at 2.80 Å), 10 Rh (4 at 2.87, 4 at 2.98 and 2 at 3.30 Å) and 4 Zr (2 at 3.60 and 2 at 3.64 Å)", "Si": "6 Rh (4 at 2.43 and 2 at 2.46 Å) and 3 Zr (1 at 2.77 and 2 at 2.80 Å)"}, "shortest_distances_of_other_pairs_Å": {"Si–Si": 3.6}, "lowest_mixture_of_other_formulas": [{"formula": "Zr3Rh7Si4", "space_group": "C2/m", "share_of_atoms": 0.5, "formation_energy_eV_per_atom": -1.056, "structure_is_from": "Alexandria"}, {"formula": "Zr2Rh5Si", "space_group": "Pbam", "share_of_atoms": 0.286, "formation_energy_eV_per_atom": -0.973, "structure_is_by_analogy": true}, {"formula": "ZrRhSi", "space_group": "Pnma", "share_of_atoms": 0.214, "formation_energy_eV_per_atom": -1.159, "structure_is_by_analogy": true}], "energy_above_that_mixture_meV_per_atom": 22}, "structure": {"cell": {"a": 3.603, "b": 9.824, "c": 6.933}, "sites": [["Rh", "8f", 0, 0.14, 0.0491], ["Zr", "4c", 0, 0.4439, 0.25], ["Si", "4c", 0, 0.7257, 0.25]], "relaxed_in": "r²SCAN", "before_relaxation": {"source": "a calculated one from the Open Quantum Materials Database", "space_group": "Cmcm", "cell": {"a": 3.642, "b": 9.862, "c": 6.985}, "sites": [["Rh", "8f", 0, 0.1396, 0.0489], ["Zr", "4c", 0, 0.4433, 0.25], ["Si", "4c", 0, 0.7256, 0.25]]}}, "notes_on_the_results": {"notes": ["DFT reaches this structure both by itself and after a learned potential has taken the relaxation's first steps. No distortion of lower symmetry was looked for, except any that an order of spins or orbitals brings, so the crystal may be unstable against one.", "No lower state came from starting with parallel spins."]}, "run_times": {"relaxation_and_ground_state": ["The learned potential PET-MAD, first guess at the structure, which DFT may not use (8 atoms): 9 s on 4 vCPUs (AMD EPYC).", "r²SCAN single point, 6 runs (8 atoms): from 9 s (300 k-points, light settings) to 23 s (750 k-points) on 4 vCPUs (AMD EPYC), summing to 85 s.", "r²SCAN relaxation, 2 runs (8 atoms): 11 s (324 k-points, 7 steps) and 18 s (750 k-points, 4 steps) on 16 vCPUs (AMD EPYC).", "r²SCAN relaxation (8 atoms, 120 k-points, 5 steps): 12 s on 4 vCPUs (AMD EPYC).", "r²SCAN single point with band energies (8 atoms, 384 k-points, bands at 295 k-points): 11 s on 16 vCPUs (AMD EPYC).", "Together these used 18 vCPU-minutes."]}}